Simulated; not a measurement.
{"formula": "LaBi2Cu2O4Te2", "space_group": "I4/mmm", "property": "relaxed structure and formation energy", "method": {"name": "r²SCAN+rVV10", "program": "dft", "known_error": "On layered crystals in our tests, it missed measured formation enthalpies by 0.08 eV per atom and volumes by 1.9% on average. Its competing phases and elements may have used any of our builds. Put on one zero, their energies agreed within 0.13 meV per atom in nine of ten, but about one magnetic run in fifty ended in another state."}, "notes": ["A learned potential took the relaxation's first steps, and DFT finished it. No distortion of lower symmetry was looked for, except any that an order of spins or orbitals brings, so the crystal may be unstable against one.", "The values with spin–orbit coupling rest on a further run, with no atom moved. All the others leave it out. In our tests on four compounds of Pb, formation energies lay 0.12 eV per atom below measured enthalpies on average without the coupling, and 0.03 below with it.", "The hull is built from a list of measured and predicted phases of these elements, in the same method. Most of those were relaxed by a learned potential and then loosely by DFT, which in a few left the potential's cell as it was.", "In our tests the cohesive energies of 22 transition metals missed by 0.4 eV per atom on average, and a compound carries its elements' errors in proportion.", "Without spin–orbit coupling, which lowers free atoms of Tl, Pb, Bi and Po, the cohesive energy is too high.", "The states at the Fermi level are averaged over about 0.1 eV.", "Our list of phases has no other structure of this formula, so none was compared."], "values": {"formation_energy_eV_per_atom": -1.479, "energy_above_hull_meV_per_atom": 0, "cohesive_energy_eV_per_atom": 4.57, "band_gap_eV": 0.0, "states_at_fermi_level_per_eV_per_atom": 0.18, "unenhanced_sommerfeld_coefficient_mJ_per_K2_per_mol_of_atoms": 0.43, "density_g_per_cm3": 7.99, "volume_Å3_per_atom": 18.95, "magnetic_order": "none", "formation_energy_with_spin_orbit_eV_per_atom": -1.404, "band_gap_with_spin_orbit_eV": 0.0, "states_at_fermi_level_with_spin_orbit_per_eV_per_atom": 0.18, "dimensions_of_bonding": 2, "is_polar": false, "nearest_neighbours_Å": {"Bi–O": 2.25, "La–O": 2.5, "Cu–Te": 2.6}, "neighbours": {"La": "8 O at 2.50 Å [LaO₈ cube]", "Bi": "4 O at 2.25 Å and 4 Te at 3.67 Å", "Cu": "4 Te at 2.60 Å and 4 Cu at 2.81 Å [CuTe₄ tetrahedron, angles 100 to 115°]", "O": "2 Bi at 2.25 Å (124° apart) and 2 La at 2.50 Å", "Te": "4 Cu at 2.60 Å and 4 Bi at 3.67 Å"}, "shortest_distances_of_other_pairs_Å": {"La–Bi": 3.8, "La–La": 3.98, "Bi–Bi": 3.98}, "lowest_mixture_of_other_formulas": [{"formula": "La3Bi5O12", "space_group": "I-43m", "share_of_atoms": 0.498, "formation_energy_eV_per_atom": -2.297, "structure_is_by_analogy": true}, {"formula": "Cu7Te4", "space_group": "P-3m1", "share_of_atoms": 0.286, "formation_energy_eV_per_atom": -0.071, "structure_is_from": "OQMD"}, {"formula": "Bi2Te3", "space_group": "R-3m", "share_of_atoms": 0.103, "formation_energy_eV_per_atom": -0.268, "structure_is_from": "the Materials Project"}, {"formula": "La2TeO6", "space_group": "P2_12_12_1", "share_of_atoms": 0.073, "formation_energy_eV_per_atom": -2.798, "structure_is_from": "the Materials Project"}, {"formula": "Bi2O2Te", "space_group": "I4/mmm", "share_of_atoms": 0.041, "formation_energy_eV_per_atom": -1.018, "structure_is_from": "the Materials Project"}], "energy_above_that_mixture_meV_per_atom": -43}, "structure": {"cell": {"a": 3.977, "c": 26.357}, "sites": [["La", "2a", 0, 0, 0], ["Bi", "4e", 0, 0, 0.4029], ["Cu", "4d", 0, 0.5, 0.25], ["O", "8g", 0, 0.5, 0.0572], ["Te", "4e", 0, 0, 0.1865]], "relaxed_in": "r²SCAN+rVV10", "before_relaxation": {"source": "a calculated one from the Open Quantum Materials Database", "space_group": "I4/mmm", "cell": {"a": 3.995, "c": 26.495}, "sites": [["La", "2a", 0, 0, 0], ["Bi", "4e", 0, 0, 0.4026], ["Cu", "4d", 0, 0.5, 0.25], ["O", "8g", 0, 0.5, 0.0568], ["Te", "4e", 0, 0, 0.1858]]}}, "notes_on_the_results": {"notes": ["Through its 8 O, La shares edges with 4 La and 8 Bi. Through its 4 O and 4 Te, Bi shares faces with 4 Bi, edges with 4 La and 4 Cu, and corners with 4 Bi and 8 Cu. Through its 4 Te, Cu shares edges with 4 Bi and 4 Cu, and corners with 8 Bi and 4 Cu (Cu–Te–Cu 100°).", "The strongest bonds, judged by their lengths, form layers, and the shortest contact between those is Bi–Te at 3.67 Å. The longer bonds between the layers would make it count as three-dimensional if all were about 0.1 Å shorter, so calling it layered says little about how firmly the layers hold.", "The formation energy is relative to double hcp La, rhombohedral Bi, fcc Cu, O₂ molecules and trigonal Te.", "No lower state came from starting with parallel spins."]}, "run_times": {"relaxation_and_ground_state": ["The learned potential PET-MAD, first guess at the structure, which DFT may not use (11 atoms): 9 s on 4 vCPUs (AMD EPYC).", "r²SCAN+rVV10 single point, 2 runs (11 atoms): 11 s (243 k-points, light settings) and 12 s (49 k-points, spin-polarised) on 4 vCPUs (AMD EPYC).", "r²SCAN+rVV10 single point, 2 runs (11 atoms, 243 k-points, spin-polarised, light settings): 7 to 8 s each on 16 vCPUs (AMD EPYC).", "r²SCAN+rVV10 relaxation, 2 runs (11 atoms): 13 s (200 k-points, 6 steps) and 14 s (484 k-points, 3 steps) on 16 vCPUs (AMD EPYC).", "r²SCAN+rVV10 single point with band energies (11 atoms, 200 k-points, bands at 119 k-points): 10 s on 16 vCPUs (AMD EPYC).", "r²SCAN+rVV10 single point with density of states (11 atoms, 144 k-points, 1,152-point k-mesh for the density of states): 10 s on 16 vCPUs (AMD EPYC).", "r²SCAN+rVV10+SOC single point with density of states (11 atoms, 144 k-points, 1,152-point k-mesh for the density of states): 29 s on 16 vCPUs (AMD EPYC).", "Together these used 26 vCPU-minutes."]}}